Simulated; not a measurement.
{"formula": "C8H2Cl2N2O2", "space_group": "Pnma", "property": "orbital make-up of the electronic states", "method": {"name": "r²SCAN+rVV10, with Löwdin's projections of the states", "program": "our DFT code", "known_error": "In our tests on 61 crystals, our DFT code and VASP agreed within 0.05 eV on a centre and 1 point on a share nine times in ten, but another choice of orbitals often changes a share by 10 to 60% of itself, and typically moves a centre by 0.1 eV, or by 0.3 for an early metal's d and 0.7 for a metal's p."}, "notes": ["Our DFT code projects the states on free atoms' orbitals, made orthogonal by Löwdin's method, and our own script averages over energy, so counts and shares are approximate.", "A shell's centre is the mean energy of the middle 80% of its filled states, over all its element's atoms, and its marks are the means around their 10% and 90% points. Its count includes its share of the bonds, so a formally empty shell has one too.", "Energies are from the valence-band top, and states are counted down to −12 eV. A shell may have gaps between its marks, so its centre is a mean and needn't be a level. Weight in a distant band can pull a mark far out, and the centre too.", "The shares of the highest filled and the lowest empty state are means over any states that are degenerate with them. Those within 0.3 eV can differ, since a flatter band nearby can outweigh that state.", "The rest of the states lies in shells that aren't named, such as most elements' outer s, or in no orbital, as between the atoms.", "The remaining notes are on the crystal's structure and ground state.", "In a crystal of molecules, the gap in r²SCAN+rVV10 was typically 35 to 45% narrower than by G₀W₀ in our tests."], "caution": "Some of these results are doubtful; see the notes after them.", "values": {"filled_shells": {"C 2p": {"electrons_per_atom": 2.3, "centre_eV": -5.65, "lower_mark_eV": -9.8, "upper_mark_eV": -1.5}, "H 1s": {"electrons_per_atom": 0.4, "centre_eV": -9.05, "lower_mark_eV": -11.5, "upper_mark_eV": -5.0}, "O 2p": {"electrons_per_atom": 4.6, "centre_eV": -5.23, "lower_mark_eV": -10.2, "upper_mark_eV": -1.9}, "N 2p": {"electrons_per_atom": 3.5, "centre_eV": -3.95, "lower_mark_eV": -5.4, "upper_mark_eV": -2.3}, "Cl 3p": {"electrons_per_atom": 5.0, "centre_eV": -3.67, "lower_mark_eV": -6.9, "upper_mark_eV": -1.8}}, "shares_within_0.3_eV_of_the_valence_band_top_percent": {"C 2p": 53, "O 2p": 32, "N 2p": 8, "Cl 3p": 5, "the rest": 2}, "shares_within_0.3_eV_of_the_conduction_band_bottom_percent": {"C 2p": 69, "N 2p": 21, "Cl 3p": 6, "O 2p": 1, "the rest": 4}, "shares_of_the_highest_filled_state_percent": {"C 2p": 53, "O 2p": 31, "N 2p": 9, "Cl 3p": 6, "the rest": 1}, "shares_of_the_lowest_empty_state_percent": {"C 2p": 69, "N 2p": 22, "Cl 3p": 5, "the rest": 3}}, "structure": {"cell": {"a": 16.314, "b": 6.235, "c": 8.446}, "sites": [["C", "4c", 0.0321, 0.25, 0.1045], ["C", "4c", 0.2778, 0.25, 0.4658], ["C", "4c", 0.3084, 0.25, 0.3093], ["C", "4c", 0.3308, 0.25, 0.5955], ["C", "4c", 0.3935, 0.25, 0.2892], ["C", "4c", 0.4166, 0.25, 0.5755], ["C", "4c", 0.4256, 0.25, 0.1343], ["C", "4c", 0.4468, 0.25, 0.4208], ["H", "4c", 0.203, 0.25, 0.195], ["H", "4c", 0.4496, 0.25, 0.801], ["O", "4c", 0.263, 0.25, 0.1792], ["O", "4c", 0.4713, 0.25, 0.6915], ["N", "4c", 0.1017, 0.25, 0.1295], ["N", "4c", 0.452, 0.25, 0.0075], ["Cl", "4c", 0.174, 0.25, 0.4932], ["Cl", "4c", 0.2932, 0.25, 0.7844]], "relaxed_in": "r²SCAN+rVV10", "starting_structure": "a measured one from the Crystallography Open Database"}, "ground_state": {"method": "r²SCAN+rVV10", "program": "our DFT code", "energy_above_hull_meV_per_atom": 306, "magnetic_order": "none"}, "notes_on_the_results": {"notes": ["What a shell has below the lowest energy that is counted, as in the 2s bands of N, O and F, is left out, so its count can be short. That limit may run through a band here, so the marks and centres of H 1s and O 2p may depend on it.", "The remaining notes are on the crystal's structure and ground state.", "Its volume ends 6% smaller than in the measured structure from which it began. The calculation leaves out thermal and zero-point expansion."]}, "run_times": {"this_property": ["Our DFT code, r²SCAN+rVV10 single point with density of states (64 atoms, 36 k-points, 252-point k-mesh for the density of states): 4.0 min on 16 vCPUs (Intel Xeon)."]}}